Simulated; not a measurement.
{"formula": "Rb2CoI4", "space_group": "P2_1/m", "property": "lattice thermal conductivity", "of": {"temperature_K": 300}, "method": {"name": "the phonons' Boltzmann equation by relaxation times, with three-phonon and isotope scattering but none by spins, and wave-like tunnelling between branches, on forces from r²SCAN+U+rVV10", "program": "The DFT code and phono3py 4.13, with our own scripts for the force constants", "known_error": "In our tests near 300 K, some in PBEsol, crystals that were too anharmonic for this method or had imaginary modes came out at 0.3 to 4 times the measured value."}, "notes": ["An element's sites are numbered in the order in which the structure lists them.", "Wavevectors q are in the reciprocal axes of the conventional cell.", "The values leave out spin–orbit coupling.", "The remaining notes are on the crystal's structure and ground state.", "In our tests on five chlorides and bromides, the gap in r²SCAN with a U was up to 1.5 eV too narrow.", "With spin–orbit coupling a gap in r²SCAN+U+rVV10 is usually too narrow, so it needn't be nearer the real one than the gap without.", "r²SCAN+U+rVV10 can choose the wrong magnetic order, or give one to a crystal that really has none."], "caution": "Some of these results are doubtful; see the notes after them.", "structure": {"cell": {"a": 7.582, "b": 8.03, "c": 10.288, "beta": 109.76}, "sites": [["Rb", "2e", 0.1972, 0.25, 0.0377], ["Rb", "2e", 0.2972, 0.25, 0.5866], ["Co", "2e", 0.8014, 0.25, 0.2146], ["I", "2e", 0.5804, 0.25, 0.3607], ["I", "2e", 0.631, 0.25, 0.9459], ["I", "4f", 0.0242, 0.5056, 0.2792]], "relaxed_in": "r²SCAN+U+rVV10 (U = 2.3 eV on Co)", "starting_structure": "a measured one from the Crystallography Open Database"}, "values": {"conductivity_W_per_m_K": null}, "ground_state": {"method": "r²SCAN+U+rVV10", "program": "dft", "energy_above_hull_meV_per_atom": 0, "magnetic_order": "antiferromagnetic"}, "notes_on_the_results": {"notes": ["The conductivity isn't settled, since the fitted force constants give imaginary phonons, among them one of 4i cm⁻¹ at q = (1/3, 0, −1/6) (in the Brillouin zone of P2_1/m), with 89% of its kinetic energy on I (43% on I2 and 23% on I1), which may be the fit's error or a real instability.", "With the imaginary modes simply left out, phono3py gives 0.17 W/(m K) at 300 K, as a mean over directions, with principal values from 0.14 to 0.21. That is by relaxation times and tunnelling, and without four-phonon scattering. It may be far off, and counts as no value. In our test in DFT, five real crystals with modes of up to 110i cm⁻¹ came out at 0.3 to 1.9 times their measured conductivities.", "The forces are those of the antiferromagnetic state that was calculated, at 0 K. Its spins or orbitals then have less symmetry than the crystal, so the fit averages the force constants over their domains, and misses the harmonic forces by 0.4%. Heat that the spins carry is left out, and so is their scattering of phonons. That scattering would lower the lattice's part, above all where the spins are disordered. In our test at 300 K, MnF₂, MnO and MnTe, and NiO and Fe₂O₃ with a U, came out at 0.7 to 1.4 times their measured conductivities, but Cr₂O₃ at 3.4 times.", "Its harmonic spectrum, by frozen waves, leaves it unsettled whether any mode is imaginary. The lowest came out at 4i cm⁻¹ at q = (1/3, 0, −1/6).", "The remaining notes are on the crystal's structure and ground state.", "The ground state's band edges weren't searched for again with spin–orbit coupling, so its gap with that may be too wide."]}, "run_times": {"this_property": ["Drawing of randomly displaced supercells: 2 s on 4 vCPUs (AMD EPYC).", "r²SCAN+U+rVV10 single point, 54 runs (spin-polarised): from 45 s (84 atoms, 1 k-point) to 4.2 min (140 atoms, 2 k-points) on 16 vCPUs (AMD EPYC), summing to 2.0 h.", "PBEsol+U single point, 4 runs (28 atoms, 12 k-points, spin-polarised): 19 to 21 s each on 16 vCPUs (AMD EPYC), summing to 80 s.", "PBEsol+U search for the lowest filling of the orbitals (28 atoms, 3 k-points, spin-polarised, light settings): 2.4 min on 4 vCPUs (AMD EPYC).", "PBEsol+U search for the lowest filling of the orbitals (28 atoms, 4 k-points, spin-polarised, light settings): 67 s on 16 vCPUs (AMD EPYC).", "PBEsol+U relaxation, 3 runs (28 atoms, spin-polarised): from 70 s (12 k-points, 10 steps) to 1.8 min (12 k-points, 8 steps) on 16 vCPUs (AMD EPYC), summing to 4.1 min.", "PBEsol+U single point with band energies, 2 runs (28 atoms, 48 k-points, spin-polarised): 1.9 min (bands at 48 k-points) and 2.8 min (bands at 44 k-points) on 16 vCPUs (AMD EPYC).", "PBEsol+U DFPT permittivity and Born charges with their ground state (28 atoms, 18 k-points, further k-points of its own for the field's response, spin-polarised): 8.2 min on 16 vCPUs (AMD EPYC).", "phono3py, harmonic phonons, after a fit of force constants to given forces (14 atoms, 567 q-points): 83 s on 16 vCPUs (AMD EPYC).", "phono3py, phonon Boltzmann transport by relaxation times with three-phonon scattering, after a fit of force constants to given forces (14 atoms, 567 q-points): 4.5 min on 16 vCPUs (AMD EPYC).", "Together these used 39 vCPU-hours."]}}